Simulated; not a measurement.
{"formula": "BaLa3Mg4", "space_group": "Pmmm", "property": "plasma frequency and Fermi velocity", "method": {"name": "r²SCAN", "program": "The DFT code and BoltzTraP2 26.3.1", "known_error": "In our tests on 28 metals, its plasma frequencies missed the measured ones by 13% in the median and were mostly too high, most of all in the magnets Fe and FeSn, at 1.7 and 2.6 times the measured."}, "notes": ["BoltzTraP2 interpolated the bands from 6463 irreducible k-points. The sums over the Fermi surface are at 300 K, without spin–orbit coupling. The plasma frequency is Drude's, unscreened. All electrons are taken to have one mean free path λ, which isn't calculated. Correlations that make electrons heavier are left out."], "structure": {"cell": {"a": 4.049, "b": 5.759, "c": 11.547}, "sites": [["Ba", "1a", 0, 0, 0], ["La", "1c", 0, 0, 0.5], ["La", "2r", 0, 0.5, 0.2557], ["Mg", "1f", 0.5, 0.5, 0], ["Mg", "1h", 0.5, 0.5, 0.5], ["Mg", "2s", 0.5, 0, 0.2641]], "relaxed_in": "r²SCAN", "starting_structure": "a calculated one from the Alexandria database"}, "values": {"plasma_frequency_eV": 2.68, "rms_fermi_velocity_1e5_m_per_s": 3.15, "resistivity_times_mean_free_path_1e-16_ohm_m2": 24.2, "lowest_plasma_frequency_eV": 2.5, "highest_plasma_frequency_eV": 2.97, "resistivity_times_mean_free_path_along_best_axis_1e-16_ohm_m2": 18.8, "resistivity_times_mean_free_path_along_worst_axis_1e-16_ohm_m2": 31.2}, "ground_state": {"method": "r²SCAN", "program": "dft", "energy_above_hull_meV_per_atom": 45, "magnetic_order": "none"}, "notes_on_the_results": {"notes": ["The plasma frequency is 2.97 eV along b, 2.54 along a and 2.50 along c, with a root mean square of 2.68. On their own k-mesh, these sums have 0.93 states per eV and atom at the Fermi level.", "The resistivity times λ is 18.8 × 10⁻¹⁶ Ω m² along b, 25.7 along a and 31.2 along c, with a harmonic mean of 24.2."]}, "run_times": {"this_property": ["r²SCAN single point with band energies (8 atoms, 180 k-points, bands at 60 k-points): 29 s on 4 vCPUs (AMD EPYC).", "r²SCAN single point with band energies, 12 runs (8 atoms, 180 k-points): from 11 s (bands at 138 k-points) to 55 s (bands at 2,376 k-points) on 16 vCPUs, summing to 5.8 min.", "BoltzTraP2, band interpolation and Boltzmann transport, 5 runs (8 atoms): from 3 s (8 bands, 60 irreducible k-points) to 37 s (9 bands, 2,376 irreducible k-points) on 4 vCPUs (AMD EPYC), summing to 55 s.", "BoltzTraP2, band interpolation and Boltzmann transport (8 atoms, 9 bands, 6,463 irreducible k-points): 2.1 min on 32 vCPUs (AMD EPYC).", "Together these used 2.8 vCPU-hours."]}}